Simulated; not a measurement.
{"formula": "Ba2YSbO6", "space_group": "Fm-3m", "property": "point defect", "of": {"defect": "Y vacancy"}, "method": {"name": "r²SCAN supercell at one k-point, searched from several starting structures in PBEsol, corrected for its size, and set against HSE06's band edges", "program": "VASP 6.6.1, with our DFT code for the band edges and the permittivity, and pydefect 0.10.1 for the correction", "known_error": "This sort of defect wasn't checked systematically, but donors' levels deeper than 0.1 eV were 0.4 eV from measured ones on average, and anion vacancies' 0.6 eV, and localised holes were up to 0.8 eV too deep; formation energies were 0.5 eV off for Schottky and Frenkel pairs, nearly all in halides, and a like calculation of neutral oxygen vacancies was 0.8 eV off."}, "notes": ["At a charge of −1 or above, the vacancy's holes can bond the anions around it in many ways. So further starting structures brought those anions together, or moved one towards the empty site. The most promising new structures, if any, were also relaxed in r²SCAN, and count where it finds them clearly lower. A still lower one isn't ruled out.", "The remaining notes are on the crystal's structure and ground state.", "The gap in r²SCAN is typically 20 to 30% too narrow, by our tests."], "caution": "Some of these results are doubtful; see the notes after them.", "structure": {"cell": {"a": 8.434}, "sites": [["Ba", "8c", 0.25, 0.25, 0.25], ["Y", "4a", 0, 0, 0], ["Sb", "4b", 0.5, 0.5, 0.5], ["O", "24e", 0.2639, 0, 0]], "relaxed_in": "r²SCAN", "starting_structure": "a calculated one from the Materials Project"}, "values": {"host_band_gap_eV": 5.72, "stable_charges": null, "transition_levels": [{"charges": "+3/+2", "above_valence_band_eV": 0.34, "below_conduction_band_eV": 5.39}, {"charges": "+2/+1", "above_valence_band_eV": 0.88, "below_conduction_band_eV": 4.84}, {"charges": "+1/0", "above_valence_band_eV": 1.11, "below_conduction_band_eV": 4.61}, {"charges": "0/-1", "above_valence_band_eV": null, "below_conduction_band_eV": null}, {"charges": "-1/-2", "above_valence_band_eV": null, "below_conduction_band_eV": null}, {"charges": "-2/-3", "above_valence_band_eV": 1.26, "below_conduction_band_eV": 4.46, "kind": "hole localised at the defect"}], "formation_energy_with_fermi_level_at_valence_band_top_eV": {"+3": null, "+2": 2.51, "+1": 3.39, "0": 4.5, "-1": null, "-2": 6.82, "-3": 8.08}, "formation_energy_with_fermi_level_in_mid_gap_eV": -0.5, "growth_for_these_energies": {"favours_the_defect": "most", "chemical_potentials_from_elements_at_0_K_eV": {"Y": -9.24}, "in_equilibrium_with": ["O₂ gas at 1000 K and 1 bar", "solid Ba₄Sb₂O₉ (structure by analogy)"]}, "opposite_growth": {"chemical_potentials_from_elements_at_0_K_eV": {"Y": -4.73}, "in_equilibrium_with": ["solid Y₂O₃ from the Materials Project", "solid Ba₃Sb₄O from the Materials Project", "solid BaY₂O₄ from the Materials Project"], "adds_to_formation_energy_eV": 4.51}, "unpaired_electrons": {"+3": 0, "+2": 1, "+1": 2, "0": 1, "-1": 0, "-2": 1, "-3": 0}, "capture_of_a_carrier": {"charge_before": -2, "captures": "electron", "zero_phonon_line_eV": 4.46, "relaxation_energy_eV": 1.05, "mean_phonon_energy_meV": 51, "huang_rhys_factor": 20.8, "classical_barrier_to_nonradiative_capture_eV": 2.76, "emission_peak_if_radiative_eV": 3.41, "emission_width_at_300_K_eV": 0.63}}, "ground_state": {"method": "r²SCAN", "program": "our DFT code", "energy_above_hull_meV_per_atom": 0, "magnetic_order": "none"}, "notes_on_the_results": {"notes": ["Charges from +3 to −3 were calculated, in a supercell of 60 atoms whose images lie 10.3 Å apart. There, at one mean-value k-point, away from Γ, VASP relaxed 35 defect structures with PBEsol, and then, with r²SCAN, the best at each charge that the defect held. A relaxation stops, often at its first step in the second functional, once it is predicted to gain under 4 meV more in the first or 8 meV in the second, and that gain is counted. One that runs out of steps may have up to 50 meV left. The size correction (after Kumagai and Oba) uses a static permittivity of 22.", "Aligned by the mean electrostatic potential, HSE06's valence-band top lies 0.79 eV below r²SCAN's, and its conduction-band bottom 0.27 eV above r²SCAN's, whose gap is 4.67 eV with the supercell's settings. These values leave out spin–orbit coupling, which hardly changes the ground state's gap. Unless it is said below, a deep level stays put while those edges move, so its depth changes by that edge's shift.", "At the level (−2/−3) the hole is localised on a single O (one with 4 Ba and 1 Sb neighbours). Its energy is taken from the orbital that it empties, in the distorted cell with that orbital filled, since r²SCAN would spread it out, and moves with the valence-band top from r²SCAN to HSE06.", "At a charge of −3, its 6 nearest O (at first 2.23 Å away) move about 0.1 Å outwards. At a charge of 0, with one unpaired electron and 85% of the atoms' spin on two O, one O atom nearby moves 1.8 Å, and then has 1 O at 1.36 Å. At a charge of +1, with two unpaired electrons and 82% of the atoms' spin on two O, one O atom nearby moves 1.2 Å towards the site, and then has 1 O at 1.25 Å, while one other O atom moves 0.9 Å towards the site. At a charge of +2, with one unpaired electron and 85% of the atoms' spin on three O, one O atom nearby moves 1.8 Å towards the site, and then has 2 O at 1.34 to 1.39 Å. At a charge of +3, one O atom nearby moves 2.3 Å, into the empty site, and then has 2 O at 1.39 to 1.62 Å, while one other O atom moves 1.6 Å, and 4 atoms have between them formed 2 O–O bonds of 1.39 Å. At a charge of −2 the defect has the localised hole. 72% of its orbital is on one O. The O's bond to Sb, of 1.95 Å, lengthens by 0.07 Å, and its 4 bonds to Ba, of 2.76 to 2.80 Å, lengthen by between 0.09 and 0.17 Å.", "At a charge of −2 the defect can capture an electron from the conduction-band bottom, which frees 4.46 eV. The atoms then move, and give 1.05 eV to phonons, so the emission peaks at 3.41 eV. Of that relaxation, 0.39 eV is the correction for the cell's size, mostly for the ions' polarisation beyond it. The motion and its forces are only those within the cell. By the forces that set off that motion, the phonons' mean energy is 51 meV, and so the Huang–Rhys factor is 21. That makes the band 0.54 eV wide at half its height in the cold, and 0.63 eV at 300 K. The two states' parabolas cross 2.8 eV up, which is the classical barrier to capture without light. Any error in HSE06's gap passes into these energies. Stiff modes rule the phonons' mean energy, so the Huang–Rhys factor is a lower bound. The electron is taken from its band's edge, though by this method it first traps itself in this crystal, by 0.74 eV, which would lower the zero-phonon line by as much. In our tests in GaN, this method's emission peaks were 0.15 to 0.9 eV too low.", "Where this defect's charge is +3, +2 or +1, an atom has left its site, or a carrier lies some way off, so the defect has no clear centre. The size correction's point charge is then put at whichever of several places, among the defect's parts, makes the correction largest. One point charge describes so extended a defect only roughly, so those energies and their levels are less sure.", "The closed shell at a charge of −1 came out unstable beside a stable open one, from whose structure it wasn't started. So a lower form or spin of it may have been missed, and its energy and levels aren't settled. By this method a hole also traps itself in the perfect crystal, by 0.37 eV, so no more than the rest of its depth binds it to the defect.", "These numbers aren't settled, and are only for information. The charges that came out stable are +3, +2, +1, 0, −2 and −3. With the Fermi level at the valence-band top, the formation energy came out at 6.38 eV at a charge of −1. Counted from the valence-band top, the runs put the level (0/−2) at 1.16 eV.", "O₂ is taken as no richer than at 1000 K and 1 bar, and all else is at 0 K. With the Fermi level less than 3.03 eV below the conduction-band bottom its energy is below zero, so it would form until it had pushed the Fermi level back.", "The level (+3/+2) lies inside r²SCAN's own valence band, and would leave the gap if it moved with that edge to HSE06's. By this method, the last hole at a charge of +3 is bound hardly more deeply, if at all, than one that traps itself in the perfect crystal, which gains 0.37 eV with its self-interaction avoided. So it may belong or pass to the host, and that charge may not be stable. The charge +1 is stable by only 0.11 eV, which is within this method's error, so it may not be stable at all. Its structure at a charge of −1 isn't described here, and may differ by bonds that are broken or made. Each charge's spin was chosen at a k-point that splits degenerate levels, and in PBEsol unless another came close there, so a higher one may be the true one. Only the nearest neighbours are listed, so longer bonds may be left out. HSE06 often makes so wide a gap too narrow, by a few tenths of an eV or, in the widest, by over 2 eV, so levels may lie further from one edge or both than is given, and one just inside the true gap may be missed. The edges' error also passes into the formation energies of charged states, and of those with a shallow or localised carrier.", "At one or more charges, the potentials at the distant atoms, on which the correction for the supercell's size is aligned, disagree among themselves. So that correction is unusually uncertain there, and the values that it's likeliest to spoil aren't given."]}, "run_times": {"this_property": ["Our DFT code, HSE06 single point with band energies (10 atoms, 4×4×4 k-mesh, bands at 1 k-point): 16 s on 16 vCPUs (AMD EPYC).", "Our DFT code, r²SCAN single point with band energies (10 atoms, 5×5×5 k-mesh, bands at 4 k-points): 8 s on 4 vCPUs (Intel Xeon).", "Our DFT code, r²SCAN DFPT Γ-point phonons, permittivity and Born charges with their ground state (10 atoms, 4×4×4 k-mesh, further k-points of its own for the field's response): 40 s on 4 vCPUs (AMD EPYC).", "pydefect, finite-size charge corrections, 40 runs: 2 to 4 s each on 4 vCPUs, summing to 98 s.", "Its runs, timed or not, include those on the perfect crystal, and any on an element, but not those behind its hull of competing phases."]}}